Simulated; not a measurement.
{"formula": "C12H8Br2O", "space_group": "Ccc2", "property": "spin–orbit splittings at the band edges", "method": {"name": "r²SCAN with spin–orbit coupling", "program": "dft", "known_error": "In our tests on 11 semiconductors with no atom heavier than tellurium, r²SCAN's split-off energies were typically 5% under the measured ones (in Carrier and Wei, arXiv:cond-mat/0403409), while its gaps are usually too narrow, and its spin splittings have had only one test against measurement (Sakano et al., arXiv:1205.3005)."}, "notes": ["The bands, and so the gap, were made self-consistent with spin–orbit coupling, with no atom moved.", "Coordinates of k are in the reciprocal axes of the conventional cell.", "The remaining notes are on the crystal's structure and ground state.", "In a crystal of molecules, the gap in r²SCAN+rVV10 was typically 35 to 45% narrower than by G₀W₀ in our tests."], "values": {"r²SCAN_gap_without_the_coupling_eV": 3.43, "r²SCAN_gap_with_the_coupling_eV": 3.43, "valence_top_at": "near k = (0.01, 0.01, 0.44)", "conduction_bottom_at": "Γ", "valence_spin_splitting_meV": 0, "conduction_spin_splitting_meV": 0, "conduction_spin_splitting_coefficient_α_eV_Å": "under 0.05"}, "structure": {"cell": {"a": 7.286, "b": 26.495, "c": 5.613}, "sites": [["C", "8d", 0.1581, 0.15, 0], ["C", "8d", 0.1639, 0.198, 0.1001], ["C", "8d", 0.17, 0.3359, 0.437], ["C", "8d", 0.1779, 0.384, 0.3384], ["C", "8d", 0.2367, 0.1096, 0.1193], ["C", "8d", 0.2504, 0.2047, 0.3187], ["H", "8d", 0.0904, 0.1442, 0.8308], ["H", "8d", 0.1042, 0.3298, 0.6077], ["H", "8d", 0.099, 0.2293, 0.0094], ["H", "8d", 0.1176, 0.4157, 0.4313], ["O", "4c", 0.25, 0.25, 0.4397], ["Br", "8d", 0.2263, 0.045, 0.9738]], "relaxed_in": "r²SCAN+rVV10", "starting_structure": "a measured one from the Crystallography Open Database"}, "ground_state": {"method": "r²SCAN+rVV10", "program": "dft", "energy_above_hull_meV_per_atom": 232, "magnetic_order": "none"}, "notes_on_the_results": {"notes": ["Without the coupling, neither edge is a threefold level that lies clear of the other bands, so no split-off energy is given.", "Spins at the valence edge: the band's two branches lie within 1 meV of each other. The edge lies 0.071 Å⁻¹ from the zone-boundary point k = (0, 0, 0.5), where time reversal makes them meet, and 3.7 meV higher than the band there. That is more than the splitting, so the edge has been moved by something else, and no linear coefficient describes it.", "Spins at the conduction edge: the band's two branches lie within 1 meV of each other. Near Γ they have no splitting that is linear in k, or one with a coefficient under 0.05 eV Å. The fit gives about 0.017, which is too small to be resolved here.", "The remaining notes are on the crystal's structure and ground state.", "Its volume ends 8% smaller than in the measured structure from which it began. The calculation leaves out thermal and zero-point expansion."]}, "run_times": {"this_property": ["r²SCAN single point (46 atoms, 24 k-points): 23 s on 4 vCPUs (AMD EPYC).", "r²SCAN single point (46 atoms, 80 k-points): 17 s on 16 vCPUs (AMD EPYC).", "r²SCAN single point with band energies, 3 runs (46 atoms, 24 k-points): from 9 s (bands at 7 k-points) to 35 s (bands at 14 k-points) on 16 vCPUs, summing to 58 s.", "r²SCAN+SOC single point with band energies (46 atoms, 24 k-points, with a search for the band edges over many further k-points): 71 s on 16 vCPUs (AMD EPYC).", "Together these used 40 vCPU-minutes."]}}